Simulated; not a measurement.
{"formula": "PbIBr", "space_group": "Pnma", "property": "refractive index and optical absorption", "method": {"name": "r²SCAN with spin–orbit coupling, by independent particles, with the shift that would give HSE06's gap without the coupling, and without excitons, local fields or phonons", "program": "dft", "known_error": "In our tests it missed 15 measured gaps of compounds of Tl, Pb or Bi by 0.4 eV on average, mostly too low, and eight refractive indices were 4% too high."}, "notes": ["Each transition is smeared by 0.1 eV, which limits how well an onset is placed.", "In our tests on five halides of Tl or Pb, HSE06's gap with the coupling was 0.4 to 1.0 eV narrower than the measured one.", "The remaining notes are on the crystal's structure and ground state.", "Without spin–orbit coupling, the gap in r²SCAN+rVV10 of a halide of Tl or Pb is typically about 10% too narrow.", "With spin–orbit coupling a gap in r²SCAN+rVV10 is usually too narrow, so it needn't be nearer the real one than the gap without."], "values": {"refractive_index_at_long_wavelengths": 2.63, "electronic_permittivity": 6.94, "refractive_index_at_589_nm": 2.95, "refractive_index_at_589_nm_by_polarisation": {"along a": 2.9, "along b": 3.11, "along c": 2.84}, "birefringence_at_long_wavelengths": 0.17, "birefringence_at_589_nm": 0.273, "abbe_number": null, "onset_of_direct_absorption_at_1_per_μm_eV": 2.65, "onset_above_band_gap_eV": 0.16, "onset_of_direct_absorption_at_10_per_μm_eV": 2.83, "direct_absorption_at_589_nm_per_μm": 0, "efficiency_of_an_ideal_solar_cell_0.5_μm_thick_by_direct_absorption_percent": 8.9}, "structure": {"cell": {"a": 8.664, "b": 4.443, "c": 10.485}, "sites": [["Pb", "4c", 0.1639, 0.25, 0.1546], ["I", "4c", 0.0004, 0.25, 0.6708], ["Br", "4c", 0.3428, 0.25, 0.4464]], "relaxed_in": "r²SCAN+rVV10", "starting_structure": "a calculated one from the Materials Project"}, "ground_state": {"method": "r²SCAN+rVV10", "program": "dft", "energy_above_hull_meV_per_atom": 0, "magnetic_order": "none"}, "notes_on_the_results": {"notes": ["Every transition is moved up by 0.41 eV, which without the coupling would make the least direct gap 3.45 eV, as in HSE06. The coupling narrows r²SCAN's least direct gap by 0.79 eV, to 2.24 eV, which the shift makes 2.65 eV. It narrows r²SCAN's band gap by 0.77 eV, and the same change turns the 3.26 eV in HSE06 into 2.49 eV.", "The polarisations' onsets lie close together: their spread, from where one reaches 1 per μm to where all do, is 0.03 eV.", "Up to 10 eV, the mean ε₂, smoothed, has peaks of 9.5 at 3.9 eV and 8.6 at 4.8 eV.", "The mean index rises by 0.4120 from 656 to 486 nm, for an Abbe number of 4.7, which doesn't count, since the crystal absorbs at or near those wavelengths.", "Sunlight (AM1.5G) offers 6.3 mA/cm² above the band gap of 2.49 eV, of which a film 500 nm thick on a mirror, with no reflection at its front, absorbs 4.4 by direct transitions. With only the radiative loss of a perfect absorber with that gap, a film's efficiency would be 8.9%.", "Without the coupling, by the same functional and shift, absorption would reach 1 per μm at 3.45 eV, which is 0.19 eV above its band gap of 3.26 eV; the index at 589 nm would be 2.72; the Abbe number would be 10.1; a film's efficiency would be 1.4%."]}, "run_times": {"this_property": ["r²SCAN single point, 2 runs (12 atoms): 7 s (45 k-points) and 16 s (108 k-points) on 4 vCPUs (AMD EPYC).", "r²SCAN single point with band energies, 2 runs (12 atoms, 45 k-points): 15 s (bands at 64 k-points) and 23 s (bands at 39 k-points) on 4 vCPUs.", "r²SCAN single point with band energies (12 atoms, 45 k-points, bands at 27 k-points): 3 s on one H100 GPU.", "HSE06 single point with band energies (12 atoms, 45 k-points, bands at 12 k-points): 54 s on 16 vCPUs (AMD EPYC).", "r²SCAN+SOC single point with band energies (12 atoms, 45 k-points, with a search for the band edges over many further k-points): 15 s on 16 vCPUs (AMD EPYC).", "r²SCAN+SOC single point with independent-particle optics (12 atoms, 48 k-points, 1,296-point k-mesh for the optics, 140 empty bands): 32 min on 32 vCPUs (AMD EPYC).", "r²SCAN single point with independent-particle optics (12 atoms, 48 k-points, 1,296-point k-mesh for the optics, 70 empty bands): 2.5 min on 16 vCPUs (AMD EPYC).", "r²SCAN single point with independent-particle optics (12 atoms, 40 k-points, 70 empty bands): 6.2 min on 4 vCPUs (AMD EPYC).", "Together these used 18 vCPU-hours and 3 s of an H100."]}}